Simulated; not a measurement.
{"formula": "K7US6", "space_group": "R3", "property": "magnetic ground state among collinear orders", "method": {"name": "r²SCAN+rVV10", "program": "dft", "known_error": "On compounds of Ce, Yb and the actinides in our tests, it told rightly whether a magnet has a net moment or is an antiferromagnet in 29 of 41, and gave moments to 30 of 43 that have no magnetic order. Its competing phases and elements may have used any of our builds. Put on one zero, their energies agreed within 0.13 meV per atom in nine of ten, but about one magnetic run in fifty ended in another state."}, "notes": ["The moments are spins alone, and a site's is that within a sphere whose radius is about 0.4 of its atom's shortest bond.", "A label such as S1 counts that element's sites, in the structure's order.", "The values with spin–orbit coupling rest on a further run, with no atom moved and the spins started along c. All the others leave it out. A small change in an actinide's spin doesn't show that the coupling matters little.", "A partly filled 5f shell has several states in r²SCAN, and a calculation can end in one that is up to 0.1 eV per atom above the lowest, with another gap and another ranking of the magnetic orders.", "The moments on uranium are the spins alone, without the orbital moment, which opposes the spin and is usually as large or larger. The real moments on uranium, and their order, may be quite different, or they may vanish.", "r²SCAN puts the filled 5f levels of uranium too high and the empty ones too low, so the real gap may be much wider than r²SCAN's.", "With spin–orbit coupling a gap in r²SCAN+rVV10 is usually too narrow, so it needn't be nearer the real one than the gap without."], "caution": "Some of these results are doubtful; see the notes after them.", "values": {"magnetic_order": "antiferromagnetic", "kind_of_order_is_decided_in_this_method": false, "net_moment_μB_per_formula_unit": 0.0, "site_moments_μB": {"U": [1.23, -1.23], "S1": [0.05, -0.05], "S2": [0.04, -0.04]}, "with_spin_orbit": {"sizes_of_spin_moments_μB": {"U": 1.12}}, "without_it_on_the_same_k_points": {"sizes_of_spin_moments_μB": {"U": 1.23}}, "list_of_orders": [{"order": "the ground state's order (spins opposed in 2/3 of the U–U pairs at 8.22 Å)", "energy_meV_per_magnetic_atom": -0.4}, {"order": "spins opposed in all of the U–U pairs at 8.22 Å", "energy_meV_per_magnetic_atom": -0.4}, {"order": "spins opposed in 1/3 of the U–U pairs at 8.22 Å", "energy_meV_per_magnetic_atom": -0.3}, {"order": "parallel spins", "energy_meV_per_magnetic_atom": 0}]}, "structure": {"cell": {"a": 8.683, "c": 19.547}, "sites": [["K", "3a", 0, 0, 0], ["K", "9b", 0.0043, 0.3956, 0.4452], ["K", "9b", 0.0218, 0.7539, 0.5791], ["U", "3a", 0, 0, 0.3432], ["S", "9b", 0.0025, 0.7429, 0.4162], ["S", "9b", 0.089, 0.3826, 0.9378]], "relaxed_in": "r²SCAN+rVV10", "starting_structure": "a calculated one from the Alexandria database"}, "ground_state": {"method": "r²SCAN+rVV10", "program": "dft", "energy_above_hull_meV_per_atom": 53}, "notes_on_the_results": {"notes": ["By their coarse meshes of k-points, the list's energies can be several meV off.", "The magnetic order is undecided, since the lowest states are too close to rank with confidence. One of them has a net moment of 1.0 μB per formula unit, and the values are for another. Spins are opposed in 2/3 of the U–U pairs at 8.22 Å and in 2/3 at 8.68 Å. The spins form alternating (012) layers, 6.0 Å apart. With its spins parallel, the net moment is 1.00 μB per formula unit, which counts the spin outside the spheres too. The spins lie 8.2 Å or more apart and hardly couple, so they would be paramagnetic at all but the lowest temperatures.", "This is the lowest state found from five collinear starts. The list's distances and energies, per U, are from rougher runs with fewer k-points, on the structure relaxed from parallel spins. With the full k-points, and relaxed only where that promised a gain, this state lies 0.4 meV per U below parallel spins. Relaxing this order promised next to no gain, so its structure is the one to which the parallel start relaxed. In the rougher runs, an opposed order at −0.3 meV per U has a gap in r²SCAN+rVV10 that is 0.07 eV wider than parallel spins'. The list leaves out the state without moments, which lies at +677."]}}